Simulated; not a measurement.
{"formula": "CdIn2Te4", "space_group": "I-42m", "property": "Bader charges", "method": {"name": "r²SCAN+rVV10, with Bader's analysis of the density", "program": "our DFT code", "known_error": "In our tests on over 100 crystals, our DFT code's and VASP's mean charges of an element differed by 0.01 e in the median, and by about 0.3 e at most, in perchlorates, where our DFT code's match a calculation with all the electrons."}, "notes": ["A Bader charge is not an oxidation state: in a salt it's usually smaller, and in an alloy it also counts how the atoms share the space.", "Our own script averages the atoms' charges, and gives any maximum of the density on a bond between two like atoms of a non-metal or metalloid to those atoms.", "The values leave out spin–orbit coupling.", "The remaining notes are on the crystal's structure and ground state.", "Without spin–orbit coupling, a narrow gap in r²SCAN+rVV10 of a compound of Sb, Te, Hg or Tl can be too wide as well as too narrow.", "With spin–orbit coupling a gap in r²SCAN+rVV10 is usually too narrow, so it needn't be nearer the real one than the gap without."], "structure": {"cell": {"a": 6.234, "c": 12.651}, "sites": [["Cd", "2a", 0, 0, 0], ["In", "4d", 0, 0.5, 0.25], ["Te", "8i", 0.2228, 0.2228, 0.3866]], "relaxed_in": "r²SCAN+rVV10", "starting_structure": "a calculated one from the Alexandria database"}, "values": {"mean_charges_e": {"Cd": 0.56, "In": 0.82, "Te": -0.55}, "mean_basin_volumes_Å3": {"Cd": 24.5, "In": 24.5, "Te": 43.1}}, "ground_state": {"method": "r²SCAN+rVV10", "program": "our DFT code", "energy_above_hull_meV_per_atom": 0, "magnetic_order": "none"}, "run_times": {"this_property": ["Our DFT code, r²SCAN+rVV10 single point with Bader charges (7 atoms, 147 k-points): 32 s on 4 vCPUs (Intel Xeon)."]}}